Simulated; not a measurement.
{"fragment": "cyclo[C(O)CCHCHCCCH2CH2]", "formula": "C8H6O", "face": "Ir(100)", "about": "Part of a network of reactions for the thermal atomic layer deposition of Ir on itself. The slab was cut from the crystal at rev-vdW-DF2's lattice (a = 3.859 Å), and is 7.7 Å thick, with its lowest 60% of atoms held. In rev-vdW-DF2 its surface energy is 22% above that of the lowest face that was tried, (111). In rev-vdW-DF2's tests of this slab with Cl, CO and an adatom, a finer k-mesh than the energies' moved an energy of adsorption by up to 0.009 eV (0.5%), a wider cell (where the site was the same) by 0.02 eV (0.9%), and more held layers by 0.06 eV (3.3%), where the percentages are of those energies' mean size. This face is as it was cut. A real clean Ir(100) takes on a denser, nearly hexagonal top layer, which many adsorbates undo, and which wasn't calculated.", "method": "Plane-wave PAW DFT. rev-vdW-DF2 made the structures and vibrations, from starts that learned potentials proposed, and r²SCAN+rVV10, optB88-vdW and RPBE are single points on those structures. optB88-vdW is close kin to rev-vdW-DF2, so their agreement shows little, and RPBE has no dispersion, so it binds large fragments too weakly. A star marks what is adsorbed. Each fragment is alone in its cell on a clean face, where a film that grows is crowded and rough. Energies are electronic, with no zero-point energy unless they say so. The slab is Ir80, with its lowest 48 atoms held, in a cell of 1.19 nm² by 25 Å, with a dipole correction. Its k-mesh is 2×2 shifted for structures and 3×3 shifted for energies, which are extrapolated from a Gaussian smearing of 0.2 eV. Each energy had a search for lower electronic states. rev-vdW-DF2's also tested for a magnet, and the other methods have spin only where it found one. Free molecules and solids were relaxed in rev-vdW-DF2 too, in cells and meshes of their own, and each method has one cutoff for them and the slab. Atoms count as bonded within 1.22 times the sum of their covalent radii plus 0.1 Å, and hollows of different stacking aren't told apart. Wavenumbers are with the slab held still, so by the reduced mass the stretch of a bond to one of its atoms is too low, by up to about half where that atom is much the lighter.", "search": "The learned potential PET-MAD relaxed 112 starts, which were made by docking it at random sites. It then tried 96 changes to the lowest. Another learned potential relaxed 144 more starts. DFT relaxed 2 of the proposed structures.", "known_errors": ["Against 9 binding energies of H, O and small molecules on Ru, Rh and Ir, derived from measurements, the mean absolute error was 0.33 eV (29% of the mean size) in rev-vdW-DF2, 0.49 (43%) in r²SCAN+rVV10, 0.33 (29%) in optB88-vdW and 0.29 (25%) in RPBE. In rev-vdW-DF2, all of them were too strong. RPBE's error is mostly that of NH₃ and two alkanes, which it binds too weakly or not at all. In rev-vdW-DF2, 7 differences between them of over 0.2 eV (0.61 on average) were 25% off, and 100% had the right sign. So rev-vdW-DF2 missed our pass mark (0.2 eV and 25%, with differences under 50% off and 85% right in sign). Trends between faces are barely tested. No measured case had a halogen, a precursor or a large ligand, or was on Mo or a compound.", "A random 75 early fragments were searched again, about three times as hard and from another seed. In rev-vdW-DF2 that found a state over 0.1 eV lower (3% of a mean formation energy) in 6 of them, by at most 0.8 eV. The larger ones among them had had about 50 to 65 starts on PET-MAD, where later ones have 112."], "first_starts_that_became_something_else_on_PET-MAD": {"cyclo[C(O)CCCHCCCH2CH2]* + H*": 4, "cyclo[C(O)CCHCCCCH2CH2]* + H*": 3, "cyclo[C(CH)C(O)CH2CH2CCCH]*": 1, "[O][C]1[CH2][CH2][C]2[C][CH][CH][C]12*": 1, "others": 2}, "formation_energy_eV": {"reaction": "H2O(g) + 8 CH4(g) → cyclo[C(O)CCHCHCCCH2CH2]* + 14 H2(g)", "rev-vdW-DF2": 7.1, "r²SCAN+rVV10": 7.82, "optB88-vdW": 7.29, "RPBE": 10.41, "range": "3.31 eV, 41% of their mean size (0.72 eV without RPBE)", "signs": "agree"}, "in_rev-vdW-DF2": {"bonded": "O to 2 Ir; C to 1 Ir (×3); C to 2 Ir (×3)", "bonds_to_the_slab_Å": {"O1–Ir(s)": [2.17, 2.25], "C2–Ir(s)": [2.22], "C3–Ir(s)": [1.96, 2.21], "C4–Ir(s)": [2.34], "C6–Ir(s)": [2.19], "C8–Ir(s)": [2.02, 2.17], "C9–Ir(s)": [2.05, 2.18]}, "own_bonds_Å": {"O1–C2": 1.39, "C2–C3": 1.44, "C3–C4": 1.5, "C4–C6": 1.48, "C6–C8": 1.44, "C8–C9": 1.42, "C9–C10": 1.52, "C2–C13": 1.53, "C10–C13": 1.55}, "bader_charge_e": -0.93, "bader_charges_e": {"O1": -0.96, "C2": 0.47, "C3": -0.23, "C4": -0.06, "C6": -0.05, "C8": -0.28, "C9": -0.17, "C10": 0.06, "C13": 0.05}, "work_function_eV": {"clean": 5.81, "with_it": 4.67}, "d_band_centre_of_the_bonded_atoms_when_clean_eV": -2.02, "largest_move_of_a_slab_atom_Å": 0.21, "wavenumbers_cm-1": "159 179 202 213 261 310 323 348 360 423 449 481 492 502 533 629 692 722 767 792 834 863 883 929 940 990 1020 1037 1094 1158 1174 1223 1240 1277 1292 1304 1406 1418 1427 2932 2950 2975 3007 3008 3054", "poses_and_their_eV_above_it_on_the_structures_mesh": [["O to 2 Ir; C to 1 Ir (×3); C to 2 Ir (×3)", 0.0], ["O to 2 Ir; C to 1 Ir (×3); C to 2 Ir (×3)", 0.18]], "structure_Å": "O1 0.00 0.00 1.68; C2 1.30 -0.35 2.01; C3 2.41 0.46 1.56; C4 3.84 0.53 1.99; H5 4.07 1.29 2.75; C6 4.47 -0.79 2.14; H7 5.26 -0.94 2.88; C8 3.78 -1.91 1.54; C9 2.69 -2.81 1.66; C10 1.78 -2.73 2.88; H11 2.26 -3.24 3.74; H12 0.86 -3.28 2.65; C13 1.44 -1.26 3.23; H14 0.50 -1.22 3.80; H15 2.23 -0.84 3.87; Ir(s) -0.46 1.50 0.07; Ir(s) -0.49 -1.35 0.06; Ir(s) 2.19 -1.27 0.20; Ir(s) 2.26 1.57 -0.04; Ir(s) 4.94 1.40 0.12; Ir(s) 5.09 -1.34 0.11; Ir(s) 2.29 -4.04 0.07"}, "run_times": ["a search for a fragment's poses with the learned potential PET-MAD (95 atoms): 1,111 s on 16 vCPUs (Intel Xeon).", "relaxations with a learned potential, and not DFT (95 atoms): 20 s on one shared H100.", "rev-vdW-DF2 relaxation of a slab, 3 runs (80 to 95 atoms): 58 to 255 s each on 16 vCPUs (AMD EPYC, Intel Xeon).", "rev-vdW-DF2 single point on a slab, with a search for lower electronic states, 3 runs (80 to 95 atoms): 29 to 641 s each on 16 vCPUs (AMD EPYC).", "r²SCAN+rVV10 single point on a slab, with a search for lower electronic states, 2 runs (80 to 95 atoms): 193 to 547 s each on 16 vCPUs (AMD EPYC, Intel Xeon).", "optB88-vdW single point on a slab, with a search for lower electronic states, 2 runs (80 to 95 atoms): 49 to 132 s each on 16 vCPUs (AMD EPYC, Intel Xeon).", "RPBE single point on a slab, with a search for lower electronic states, 2 runs (80 to 95 atoms): 56 to 210 s each on 16 vCPUs (AMD EPYC, Intel Xeon).", "rev-vdW-DF2 force constants of an adsorbate by finite differences in the DFT code, 3 runs (95 atoms): 619 to 889 s each on 16 vCPUs (AMD EPYC)."]}